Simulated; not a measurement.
{"formula": "Sr7CaMnTi7O24", "space_group": "R3m", "property": "orbital make-up of the electronic states", "method": {"name": "r²SCAN+U (U = 1.7 eV on Mn and 1.4 eV on Ti), with Löwdin's projections of the states", "program": "our DFT code", "known_error": "In our tests on eleven compounds of Cr to Ni, VASP's U, which acts on other orbitals than our DFT code's, gave the d states 1 to 9 points more of the valence edge, in one made the lowest empty state another band's, and moved the d states' centre up by up to 0.4 eV and the anion's p down by up to 0.6 in the five where those were compared, while another choice of orbitals often changes a share by 10 to 60% of itself."}, "notes": ["Our DFT code projects the states on free atoms' orbitals, made orthogonal by Löwdin's method, and our own script averages over energy, so counts and shares are approximate.", "A shell's centre is the mean energy of the middle 80% of its filled states, over all its element's atoms, and its marks are the means around their 10% and 90% points. Its count includes its share of the bonds, so a formally empty shell has one too.", "What a shell has below the lowest energy that is counted, as in the 2s bands of N, O and F, is left out, so its count can be short.", "Energies are from the valence-band top, and states are counted down to −12 eV. A shell may have gaps between its marks, so its centre is a mean and needn't be a level. Weight in a distant band can pull a mark far out, and the centre too.", "The U lowers the filled states of the shell that it acts on and raises the empty ones, so these figures depend on its size.", "The shares of the highest filled and the lowest empty state are means over any states that are degenerate with them. Those within 0.3 eV can differ, since a flatter band nearby can outweigh that state.", "The rest of the states lies in shells that aren't named, such as most elements' outer s, or in no orbital, as between the atoms. Most metals' empty p shells aren't projected on, so their neighbours' counts and shares take in part of that weight.", "The empty d shells of Sr and Ca are projected on for the shares, and not for the counts.", "The d shells of Sr and Ca are wide enough to take in part of the neighbours' states, so their weight in the filled states can be too high.", "The remaining notes are on the crystal's structure and ground state.", "In our tests on oxides, the gap in r²SCAN with a U missed measured ones by 0.5 eV on average, and was about as often too wide as too narrow.", "r²SCAN+U can choose the wrong magnetic order, or give one to a crystal that really has none."], "caution": "The crystal's structure or ground state is in some doubt; see the notes after the results.", "values": {"filled_shells": {"Mn 3d": {"electrons_per_atom": 4.8, "centre_eV": -4.16, "lower_mark_eV": -5.3, "upper_mark_eV": -1.2}, "Ti 3d": {"electrons_per_atom": 1.9, "centre_eV": -3.44, "lower_mark_eV": -4.4, "upper_mark_eV": -1.7}, "O 2p": {"electrons_per_atom": 5.1, "centre_eV": -2.35, "lower_mark_eV": -4.3, "upper_mark_eV": -0.7}}, "shares_within_0.3_eV_of_the_valence_band_top_percent": {"O 2p": 98, "Sr 4d": 1, "the rest": 1}, "shares_within_0.3_eV_of_the_conduction_band_bottom_percent": {"Mn 3d": 49, "O 2p": 29, "Ti 3d": 12, "the rest": 9}, "shares_of_the_highest_filled_state_percent": {"O 2p": 99, "the rest": 1}, "shares_of_the_lowest_empty_state_percent": {"Mn 3d": 52, "O 2p": 23, "Ti 3d": 16, "the rest": 9}}, "structure": {"cell": {"a": 11.001, "c": 13.478}, "sites": [["Sr", "3a", 0, 0, 0], ["Sr", "9b", 0.1661, 0.8339, 0.3315], ["Sr", "9b", 0.1675, 0.8325, 0.8326], ["Ca", "3a", 0, 0, 0.49], ["Mn", "3a", 0, 0, 0.2496], ["Ti", "3a", 0, 0, 0.7471], ["Ti", "9b", 0.1661, 0.8339, 0.5813], ["Ti", "9b", 0.1669, 0.8331, 0.0821], ["O", "9b", 0.0821, 0.9179, 0.1683], ["O", "9b", 0.0834, 0.9166, 0.6668], ["O", "9b", 0.2496, 0.7504, 0.5004], ["O", "9b", 0.2525, 0.7475, 1.0003], ["O", "18c", 0.0007, 0.2514, 1.0002], ["O", "18c", 0.0858, 0.4187, 0.1665]], "relaxed_in": "r²SCAN+U (U = 1.7 eV on Mn and 1.4 eV on Ti)", "starting_structure": "a calculated one from the Materials Project"}, "ground_state": {"method": "r²SCAN+U", "program": "our DFT code", "energy_above_hull_meV_per_atom": 10, "magnetic_order": "antiferromagnetic"}, "notes_on_the_results": {"notes": ["The remaining notes are on the crystal's structure and ground state.", "In rougher runs, whose k-points may differ, another magnetic order lies only 2.0 meV per Mn above the one that is given, and has a gap in r²SCAN+U that is about 0.4 eV narrower."]}, "run_times": {"this_property": ["Our DFT code, r²SCAN+U single point with density of states, 2 runs (80 atoms, 3×3×3 k-mesh, 7×7×7 k-mesh for the density of states, spin-polarised): 21 to 22 min each on 16 vCPUs (AMD EPYC).", "Of these, the runs added for the analysis of the shells (methods run: r²SCAN+U) used 5.7 vCPU-hours.", "Of these, the runs added for the analysis of the band edges (methods run: r²SCAN+U) used 5.7 vCPU-hours.", "A calculation may also rest on runs that weren't added for it."]}}